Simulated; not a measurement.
{"step": "CH2NH2* → CHNH2* + H*", "face": "Ti₅Si₃(0001)", "about": "Part of a network of reactions for the thermal atomic layer deposition of Ti5Si3 on itself. The slab was cut from the crystal at rev-vdW-DF2's lattice (a = 7.444, c = 5.105 Å), and is 7.7 Å thick, with its lowest 53% of atoms held and Si and Ti outermost. In rev-vdW-DF2 it had the lowest surface energy of 13 endings of 3 low-index faces that aren't polar, each in its smallest cell, at chemical potentials midway between those of the film's equilibria with its two neighbouring solids. It's a magnet in rev-vdW-DF2, with up to 0.3 μB on an atom, and the learned potentials that proposed its structures take no spin. In rev-vdW-DF2's tests of this slab with Cl, CO and an adatom, a finer k-mesh than the energies' moved an energy of adsorption by up to 0.005 eV (0.2%), and more held layers by 0.08 eV (3.8%), where the percentages are of those energies' mean size. The moments lie in the slab's held underside, and the calculated crystal has none. They vary by a few μB a cell with the method and the k-mesh, at little cost in energy. r²SCAN+rVV10 would make the clean slab a stronger magnet, and 10 meV an atom lower than without spin, but that state isn't used.", "method": "Plane-wave PAW DFT in our DFT code. rev-vdW-DF2 made the structures and vibrations, from starts that learned potentials proposed, and r²SCAN+rVV10, optB88-vdW and RPBE are single points on those structures. optB88-vdW is close kin to rev-vdW-DF2, so their agreement shows little, and RPBE has no dispersion, so it binds large fragments too weakly. A star marks what is adsorbed. Each fragment is alone in its cell on a clean face, where a film that grows is crowded and rough. Energies are electronic, with no zero-point energy unless they say so. The slab is Ti54Si36, with its lowest 48 atoms held, in a cell of 1.44 nm² by 22.5 Å, with a dipole correction. Its k-mesh is 2×2 shifted for structures and 3×3 shifted for energies, which are extrapolated from a Gaussian smearing of 0.2 eV. Each energy had a search for lower electronic states. rev-vdW-DF2's also tested for a magnet, and the other methods have spin only where it found one. Wavenumbers are with the slab held still, so by the reduced mass the stretch of a bond to one of its atoms is too low, by up to about half where that atom is much the lighter. Reactants and products are each at their lowest found, and apart, from runs that aren't among those timed here. Atoms count as bonded within 1.22 times the sum of their covalent radii plus 0.1 Å, and hollows of different stacking aren't told apart.", "search": "The learned potential PET-MAD began 18 scans and 40 guesses with the bonds half made, and refined the lowest, which it also tried at 24 other places. Another learned potential climbed from 32 copies of the lowest tops. DFT tried 4 of the lowest paths, and a lower one may exist. Moves between sites and conformers are taken to be faster than the step. One calculator jumped between all these structures, which is the likely cause of any warning on its trajectory's energy.", "known_errors": ["Against 15 barriers of small molecules on Ru, Rh, Ir and NiAl, derived from measurements (three are those of functionals that match molecular beams, one of them RPBE), the mean absolute error was 0.41 eV (46% of the mean size) in rev-vdW-DF2, 0.50 (55%) in r²SCAN+rVV10, 0.35 (39%) in optB88-vdW and 0.16 (18%) in RPBE. On average rev-vdW-DF2 put the 7 from the gas 0.56 eV (77%) too low, the 5 splittings on the surface 0.29 eV (31%) too low and the 3 recombinations 0.28 eV (22%) too high. In rev-vdW-DF2, 29 differences between them of over 0.2 eV (0.87 on average) were 58% off, and 86% had the right sign. So rev-vdW-DF2 missed our pass mark (0.2 eV and 25%, with differences under 50% off and 85% right in sign). RPBE met it. Trends between faces are barely tested. No measured case had a halogen, a precursor or a large ligand, or was on Mo or a silicide.", "A random 162 steps were searched again on PET-MAD alone, about three times as hard and from another seed. In rev-vdW-DF2 its top was over 0.1 eV lower (about 14% of a typical barrier) in 24, and that much higher in 11. Only 10 of the lower ones were converged saddles that lead to the products, and those were at most 0.5 eV lower.", "As a test of the program alone, VASP made r²SCAN+rVV10 single points on the same structures for 1099 steps of smaller fragments without spin. Its barriers differed from our DFT code's by a mean 0.004 eV (0.6% of their mean size), and by at most 0.03."], "outcome": "The top is a saddle that was converged on DFT's forces, with a negative curvature along its mode. DFT relaxations from its two sides gave the structures before and after it. Those could stop at 0.05 eV/Å, so either may be a shelf and no true minimum.", "top_above_the_reactants_eV": {"rev-vdW-DF2": 0.97, "r²SCAN+rVV10": 1.07, "optB88-vdW": 0.99, "RPBE": 1.1, "range": "0.13 eV, 13% of their mean size (0.10 eV without RPBE)"}, "reaction_energy_eV": {"rev-vdW-DF2": -0.73, "r²SCAN+rVV10": -0.78, "optB88-vdW": -0.7, "RPBE": -0.62, "range": "0.16 eV, 23% of their mean size (0.08 eV without RPBE)", "signs": "agree"}, "rates": {"about": "By transition-state theory, at kT/h over the highest in free energy of the top and the two sides, with no tunnelling, diffusion or count of equivalent paths. Where two fragments meet, a constant is per site, and is to be multiplied by both coverages. The adsorbate's atoms vibrate harmonically on a rigid slab, with imaginary modes and those under 50 cm⁻¹ raised to that, which understates the entropy of what is loosely bound.", "°C": [200, 300, 400], "forward": {"rev-vdW-DF2_zero_point_change_to_the_top_eV": -0.18, "rev-vdW-DF2_prefactor_over_the_top_at_300_°C_per_s": "1.1e+13", "log10_rate_constant_per_s": {"rev-vdW-DF2": [4.6, 6.2, 7.3], "r²SCAN+rVV10": [3.5, 5.2, 6.5], "optB88-vdW": [4.4, 6.0, 7.1], "RPBE": [3.2, 5.0, 6.2], "range": [1.4, 1.2, 1.1], "range_without_RPBE": [1.1, 1.0, 0.8]}}, "backward": {"rev-vdW-DF2_zero_point_change_to_the_top_eV": -0.06, "rev-vdW-DF2_prefactor_over_the_top_at_300_°C_per_s": "1.4e+13", "log10_rate_constant_per_s": {"rev-vdW-DF2": [-4.3, -1.2, 1.0], "r²SCAN+rVV10": [-6.0, -2.6, -0.2], "optB88-vdW": [-4.3, -1.2, 1.0], "RPBE": [-4.6, -1.4, 0.8], "range": [1.7, 1.4, 1.2], "range_without_RPBE": [1.7, 1.4, 1.2]}}}, "in_rev-vdW-DF2": {"apart": {"CH2NH2*": "C to 3 Ti; N to 1 Ti", "CHNH2*": "C to 3 Ti; H to 1 Ti; N to 1 Ti", "H*": "H to 3 Ti"}, "along_the_path": {"before": {"eV_against_the_top_on_the_structures_mesh": -0.97, "parting_C1–H2_Å": 1.13, "bonded": "C to 3 Ti; H to 1 Ti; N to 1 Ti"}, "top": {"eV_against_the_top_on_the_structures_mesh": 0.0, "parting_C1–H2_Å": 1.96, "bonded": "C to 3 Ti; H to 1 Ti (×2); N to 1 Ti"}, "after": {"eV_against_the_top_on_the_structures_mesh": -0.02, "parting_C1–H2_Å": 2.42, "bonded": "C to 3 Ti; H to 1 Ti (×2); N to 1 Ti"}}, "at_the_top": {"bonds_to_the_slab_Å": {"C1–Ti(s)": [2.11, 2.19, 2.3], "H2–Ti(s)": [1.78], "H3–Ti(s)": [2.03], "N4–Ti(s)": [2.17]}, "own_bonds_Å": {"C1–H3": 1.14, "C1–N4": 1.44, "N4–H5": 1.02, "N4–H6": 1.02}, "bader_charge_e": -1.09, "bader_charges_e": {"C1": -0.38, "H2": -0.37, "H3": -0.03, "N4": -1.08, "H5": 0.38, "H6": 0.4}, "work_function_eV": {"clean": 4.54, "with_it": 4.23}, "d_band_centre_of_the_bonded_atoms_when_clean_eV": 0.95, "moment_of_the_cell_μB": {"clean": 2.07, "with_it": 1.91}, "largest_move_of_a_slab_atom_Å": 0.21, "wavenumbers_cm-1": "462i 190 234 313 381 429 497 600 641 831 1065 1106 1291 1466 1543 2598 3325 3413", "structure_Å": "C1 0.00 0.00 1.18; H2 0.10 -1.89 1.70; H3 -0.96 0.28 1.72; N4 1.15 0.37 1.97; H5 1.01 1.17 2.59; H6 1.60 -0.42 2.45; Ti(s) 0.06 -1.93 -0.07; Ti(s) -1.42 0.70 -0.22; Ti(s) 1.61 0.74 -0.11"}}, "doubts": ["Some of these results are doubtful; see the notes after them."], "notes_on_the_results": {"doubts": ["CH2NH2* has no spin in r²SCAN+rVV10, which would make the slab a stronger magnet. Its energy includes rev-vdW-DF2's change with spin less the clean slab's, of -0.02 eV.", "CH2NH2* had the program's warning on its electronic state: unconfirmed state.", "CHNH2* has no spin in r²SCAN+rVV10, which would make the slab a stronger magnet. Its energy includes rev-vdW-DF2's change with spin less the clean slab's, of -0.02 eV.", "CHNH2* had the program's warning on its electronic state: unconfirmed state.", "H* has no spin in r²SCAN+rVV10, which would make the slab a stronger magnet. Its energy includes rev-vdW-DF2's change with spin less the clean slab's, of -0.03 eV.", "H* had the program's warning on its electronic state: changed order, unconfirmed state.", "The top has no spin in r²SCAN+rVV10, which would make the slab a stronger magnet. Its energy includes rev-vdW-DF2's change with spin less the clean slab's, of -0.01 eV.", "The top had the program's warning on its electronic state: unconfirmed state."]}, "run_times": ["a search for a fragment's poses with the learned potential PET-MAD (96 atoms): 483 s on 16 vCPUs (Intel Xeon).", "a search for a step's saddles with the learned potential PET-MAD (96 atoms): 696 s on 16 vCPUs (Intel Xeon).", "rev-vdW-DF2 search for a saddle and its ends in our DFT code, with the learned potential PET-MAD choosing the steps, 2 runs (96 atoms): 1,700 to 2,298 s each on 16 vCPUs (AMD EPYC).", "rev-vdW-DF2 relaxation of a slab in our DFT code (90 atoms): 360 s on 16 vCPUs (AMD EPYC).", "rev-vdW-DF2 single point on a slab in our DFT code, with a search for lower electronic states, 5 runs (90 to 96 atoms): 81 to 4,168 s each on 16 vCPUs (AMD EPYC, Intel Xeon).", "r²SCAN+rVV10 single point on a slab in our DFT code, with a search for lower electronic states, 2 runs (90 to 96 atoms): 187 to 313 s each on 16 vCPUs (AMD EPYC, Intel Xeon).", "optB88-vdW single point on a slab in our DFT code, with a search for lower electronic states, 2 runs (90 to 96 atoms): 1,603 to 1,943 s each on 16 vCPUs (AMD EPYC, Intel Xeon).", "RPBE single point on a slab in our DFT code, with a search for lower electronic states, 2 runs (90 to 96 atoms): 799 to 1,038 s each on 16 vCPUs (AMD EPYC).", "searches for saddles and their ends with a learned potential, and not DFT (96 atoms): 22 s on one shared H100.", "rev-vdW-DF2 force constants of an adsorbate by finite differences in our DFT code (96 atoms): 3,818 s on 16 vCPUs (Intel Xeon)."]}